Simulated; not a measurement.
{"formula": "SrCa2PN", "space_group": "P4/mmm", "property": "Seebeck coefficient against doping and temperature", "of": {"carriers": "holes"}, "method": {"name": "Boltzmann equation at a constant relaxation time, on HSE06's bands with spin–orbit coupling", "program": "The DFT code and BoltzTraP2 26.3.1", "known_error": "In our tests on 16 doped crystals with gaps under 1 eV in r²SCAN, it missed 66 measured coefficients by 20 μV/K in the median, and nine in ten by under 70. Our tests had bands that were fitted to HSE06's levels at fewer k-points."}, "notes": ["Each mass is that of one parabolic band with as many holes and the same conductivity or Seebeck coefficient.", "The values without an axis are for grains of all orientations side by side.", "While one sign of carrier conducts, the coefficient depends on how the relaxation time changes with energy, and not on its length. The second set of values has scattering in proportion to the density of states, which in doped crystals missed measurements by more, nearly always falling short, and sometimes had the wrong sign.", "Doping only moves the Fermi level in the static crystal's bands, which is crude at 10²¹ per cm³. Phonon drag and polarons are left out, and whether the crystal can be so doped or so heated isn't calculated."], "values": {"net_doping_per_cm3": [1e+18, 1e+19, 1e+20, 1e+21], "seebeck_coefficient_microvolt_per_K": {"300 K": [364, 182, 81, 31], "600 K": [492, 301, 155, 62], "900 K": [579, 386, 214, 91]}, "seebeck_coefficient_with_scattering_by_density_of_states_microvolt_per_K": {"300 K": [302, 121, 12, 8], "600 K": [398, 206, 58, 17], "900 K": [466, 273, 105, 27]}, "seebeck_coefficient_by_axis_microvolt_per_K": {"a": {"300 K": [377, 196, 99, 32], "600 K": [520, 329, 176, 63], "900 K": [606, 411, 233, 93]}, "c": {"300 K": [356, 173, 65, 30], "600 K": [470, 279, 133, 60], "900 K": [553, 360, 193, 89]}}, "conductivity_over_relaxation_time_1e18_per_ohm_m_s": {"300 K": [0.082, 0.77, 5.7, 42], "600 K": [0.066, 0.64, 5.5, 40], "900 K": [0.056, 0.55, 5.1, 39]}, "conductivity_over_relaxation_time_by_axis_1e18_per_ohm_m_s": {"a": {"300 K": [0.045, 0.44, 4.1, 38], "600 K": [0.043, 0.42, 4.2, 37], "900 K": [0.041, 0.41, 4.1, 35]}, "c": {"300 K": [0.16, 1.4, 9.0, 48], "600 K": [0.11, 1.1, 8.0, 47], "900 K": [0.085, 0.83, 7.0, 46]}}, "undoped_seebeck_coefficient_microvolt_per_K": {"600 K": -215, "900 K": -170}, "undoped_seebeck_coefficient_with_scattering_by_density_of_states_microvolt_per_K": {"600 K": -350, "900 K": -321}, "undoped_seebeck_coefficient_by_axis_microvolt_per_K": {"a": {"600 K": 65, "900 K": 50}, "c": {"600 K": -356, "900 K": -300}}, "undoped_conductivity_over_relaxation_time_1e18_per_ohm_m_s": {"600 K": 3.7e-05, "900 K": 0.0031}, "undoped_conductivity_over_relaxation_time_by_axis_1e18_per_ohm_m_s": {"a": {"600 K": 1.9e-05, "900 K": 0.0018}, "c": {"600 K": 7.5e-05, "900 K": 0.0059}}, "undoped_carriers_of_each_sign_per_cm3": {"600 K": 230000000000000.0, "900 K": 2.2e+16}, "fermi_level_below_the_valence_band_top_eV": {"300 K": [-0.04, 0.03, 0.16, 0.43], "600 K": [-0.16, -0.03, 0.13, 0.42], "900 K": [-0.3, -0.12, 0.08, 0.4]}, "conductivity_mass_in_electron_masses": {"300 K": [0.34, 0.37, 0.49, 0.68], "600 K": [0.43, 0.44, 0.52, 0.7], "900 K": [0.5, 0.51, 0.56, 0.73]}, "seebeck_mass_in_electron_masses": {"300 K": [0.36, 0.38, 0.61, 1.0], "600 K": [0.49, 0.51, 0.69, 1.1], "900 K": [0.65, 0.67, 0.78, 1.1]}, "highest_power_factor_over_relaxation_time_1e10_W_per_m_K2_s": {"300 K": 5.2, "600 K": 17, "900 K": 33}, "doping_at_that_power_factor_per_cm3": {"300 K": 3e+20, "600 K": 4e+20, "900 K": 6e+20}, "seebeck_coefficient_at_that_power_factor_microvolt_per_K": {"300 K": 58, "600 K": 93, "900 K": 112}, "with_a_coefficient_of_at_least_100_microvolt_per_K": {"highest_power_factor_over_relaxation_time_1e10_W_per_m_K2_s": {"300 K": 2.9, "600 K": 17}, "doping_at_that_power_factor_per_cm3": {"300 K": 4e+19, "600 K": 4e+20}, "seebeck_coefficient_at_that_power_factor_microvolt_per_K": {"300 K": 100, "600 K": 101}}, "gap_of_these_bands_eV": 1.17}, "structure": {"cell": {"a": 4.726, "c": 5.028}, "sites": [["Sr", "1a", 0, 0, 0], ["Ca", "2e", 0, 0.5, 0.5], ["P", "1c", 0.5, 0.5, 0], ["N", "1b", 0, 0, 0.5]], "relaxed_in": "r²SCAN", "starting_structure": "a calculated one from the Alexandria database"}, "ground_state": {"method": "r²SCAN", "program": "dft", "energy_above_hull_meV_per_atom": 57, "magnetic_order": "none"}, "notes_on_the_results": {"notes": ["HSE06's levels were calculated at every k-point. A rough fit to them, from r²SCAN's bands, served only to choose the first of those k-points.", "The bands have a gap of 1.17 eV, against a gap of 0.72 eV in r²SCAN with spin–orbit coupling.", "Within 0.3 eV of their top, the valence bands have maxima at Γ (one valley), at Γ (one valley, 0.14 eV lower) and at Γ (one valley, 0.18 eV lower).", "The sums count the calculated bands' states within 1.2 eV of the band edges, with BoltzTraP2's limit on the Fermi function's argument (fd._FD_XMAX) set to 60. For the second set, our script finds the mean squared velocity at each energy in bins of 0.005 meV, on up to eight randomly shifted k-meshes.", "BoltzTraP2 interpolated the bands from 147 k-points that symmetry leaves distinct, and misses further points near the edges by about 1 meV. As a check, the sums were repeated with those further points in the interpolation, with other random shifts. That changes the given tables of Seebeck coefficients and conductivities by 1% or less, with a coefficient's size taken as at least 86 μV/K and at most 500.", "The undoped values hang on the gap, and the coefficient above all on the assumption that electrons and holes have the same relaxation time. At 600 and 900 K they hold only for a perfect crystal, since a real one's defects can outnumber so few carriers. At 300 K so few carriers cross the gap that they aren't given.", "The highest power factor is sought among the dopings of 10¹⁷ to 10²¹ per cm³ that give the coefficient the carriers' own sign, and leave the Fermi level within 0.5 eV of the gap. At 300 and 600 K its coefficient is under 100 μV/K in size, so the carriers' own conduction of heat would leave a poor thermoelectric.", "The remaining notes are on the crystal's structure and ground state.", "At its size, the gap in r²SCAN is typically 20 to 40% too narrow, by our tests, and can be under half the real one."]}, "run_times": {"this_property": ["r²SCAN+SOC single point with band energies, 6 runs (5 atoms, 150 k-points): from 15 s (bands at 6 k-points) to 30 s (bands at 35 k-points) on 4 vCPUs (Intel Xeon), summing to 2.3 min.", "Gaussian-process model of a hybrid's correction to the bands, 3 runs: 2 s each on 4 vCPUs (AMD EPYC), summing to 6 s.", "HSE06+SOC single point with band energies, 2 runs (5 atoms, 54 k-points, light settings): 38 s (bands at 20 k-points) and 48 s (bands at 28 k-points) on 16 vCPUs (Intel Xeon).", "HSE06+SOC single point with band energies (5 atoms, 54 k-points, bands at 167 k-points, light settings): 2.9 min on 16 vCPUs (Intel Xeon).", "BoltzTraP2, band interpolation and Boltzmann transport, 2 runs (5 atoms, 6 bands): 19 s (147 irreducible k-points) and 23 s (167 irreducible k-points) on 4 vCPUs (Intel Xeon).", "BoltzTraP2, band interpolation and search for valleys (5 atoms, 6 bands, 147 irreducible k-points): 12 s on 4 vCPUs (Intel Xeon).", "Together these used 82 vCPU-minutes."]}}